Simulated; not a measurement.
{"formula": "SrLaMnFeO6", "space_group": "Cm", "property": "band gap", "method": {"name": "HSE06, without phonons or spin–orbit coupling", "program": "dft", "known_error": "In our tests on 44 magnetic insulators of 3d metals, HSE06 missed the measured gap, mostly an edge of absorption, by 0.7 eV on average, and was usually too wide."}, "notes": ["The least direct gap is taken within one spin.", "HSE06's band edges were sought on its k-mesh, at points where the ground state's bands lie at or near their edges, and where its own levels pointed to a narrower gap. So a place that symmetry doesn't fix is usually taken from those bands, and is only rough.", "Excitations within a partly filled d shell can absorb light far below this gap.", "Coordinates of k are in the reciprocal axes of the conventional cell.", "The remaining notes are on the crystal's structure and ground state.", "r²SCAN+U can choose the wrong magnetic order, or give one to a crystal that really has none."], "structure": {"cell": {"a": 9.467, "b": 5.462, "c": 5.504, "beta": 125.46}, "sites": [["Sr", "2a", 0, 0, 0], ["La", "2a", 0.4995, 0, 0.4949], ["Mn", "2a", 0.75, 0, 0.2492], ["Fe", "2a", 0.2496, 0, 0.7485], ["O", "2a", 0.5048, 0, 0.9472], ["O", "2a", 0.9948, 0, 0.5382], ["O", "4b", 0.2233, 0.2583, 0.4708], ["O", "4b", 0.2763, 0.2508, 0.0348]], "relaxed_in": "r²SCAN+U (U = 1.7 eV on Mn and 2.5 eV on Fe)", "starting_structure": "a calculated one from the Materials Project"}, "values": {"band_gap_eV": 2.52, "gap_type": "indirect", "valence_top_at": "zone-boundary point k = (1, 0, −0.5)", "conduction_bottom_at": "zone-boundary point k = (1, 0, 0)", "least_direct_gap_eV": 3.15, "least_direct_gap_at": "near k = (0.33, 0, 0)", "sizes_of_the_largest_moments_within_atomic_spheres_μB": {"Fe": 3.96, "Mn": 2.76}}, "ground_state": {"method": "r²SCAN+U", "program": "dft", "energy_above_hull_meV_per_atom": 0, "band_gap_eV": 1.62, "magnetic_order": "ferromagnetic"}, "notes_on_the_results": {"notes": ["Both edges belong to the majority spin.", "The remaining notes are on the crystal's structure and ground state.", "The crystal's relaxation began in space group Pc with 20 atoms in the primitive cell, and ended within 0.03 Å of the higher symmetry of space group Cm."]}, "run_times": {"this_property": ["HSE06 single point with band energies (10 atoms, 4×4×4 k-mesh, bands at 5 k-points, spin-polarised): 73 s on 16 vCPUs (AMD EPYC)."]}}